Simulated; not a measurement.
{"formula": "MgGeAs2", "space_group": "I-42d", "property": "point defect", "of": {"defect": "Al on Ge's site"}, "method": {"name": "HSE06 supercell at one k-point, with the atoms relaxed from where r²SCAN left them after a search in PBEsol, and corrected for its size, with r²SCAN's changes of energy in a larger supercell of 96 atoms", "program": "VASP 6.6.1, with our DFT code for the band gap and the permittivities, and pydefect 0.10.1 for the correction", "known_error": "Only two deep acceptors' levels were checked, which were 0.06 and 0.13 eV deeper than measured; those tests had no larger supercell and no relaxation in the hybrid."}, "notes": ["Charges from +1 to −1 were calculated, in a supercell of 48 atoms whose images lie 10.9 Å apart. There, at one mean-value k-point, away from Γ, VASP relaxed eight defect structures with PBEsol, and then, with r²SCAN, the best at each charge that the defect held. A relaxation stops, often at its first step in the second functional, once it is predicted to gain under 4 meV more in the first or 8 meV in the second, and that gain is counted. One that runs out of steps may have up to 50 meV left. The size correction (after Kumagai and Oba) uses a static permittivity of 11.9 to 12.5 by axis.", "Only the nearest neighbours are listed, so longer bonds may be left out.", "The remaining notes are on the crystal's structure and ground state.", "The gap in r²SCAN is typically 20 to 30% too narrow, by our tests."], "caution": "Some of these results are doubtful; see the notes after them.", "values": {"host_band_gap_eV": 1.53, "stable_charges": [0, -1], "transition_levels": [{"charges": "0/-1", "above_valence_band_eV": null, "below_conduction_band_eV": null}]}, "structure": {"cell": {"a": 5.962, "c": 11.097}, "sites": [["Mg", "4a", 0, 0, 0], ["Ge", "4b", 0, 0, 0.5], ["As", "8d", 0.2752, 0.25, 0.125]], "relaxed_in": "r²SCAN", "starting_structure": "a calculated one from the Materials Project"}, "ground_state": {"method": "r²SCAN", "program": "our DFT code", "energy_above_hull_meV_per_atom": 8, "magnetic_order": "none"}, "notes_on_the_results": {"notes": ["VASP then relaxed the perfect cell and three of the defect's structures in HSE06, on the same lattice. The perfect cell's atoms moved by up to 0.02 Å, which gained 0.01 eV, and the defect's structures were given the same moves beforehand. The valence-band top is the perfect cell's highest level, moved by r²SCAN's step from its k-point to the true top. The gap of 1.53 eV is HSE06's by our DFT code on r²SCAN's structure, plus the 0.02 eV by which relaxing widened it at the cell's k-point.", "A carrier is widely spread in the hybrid. In so small a cell its exchange with itself and the size correction then make its level too deep, so that isn't settled. In our tests such acceptors came out 0.15 to 0.35 eV deeper than measured.", "With r²SCAN, VASP also relaxed the states that are stable or nearly so in a larger supercell, of 96 atoms whose images lie 13.8 Å apart, and corrected them likewise. That changed their energies by −0.03 eV at 0 and −0.01 eV at −1. HSE06 wasn't run in that cell, and its energies at those charges are given the same changes.", "As the Fermi level rises through the gap, the defect's charge goes from 0 to −1. (0/−1) isn't settled, and came out 0.03 eV above the valence-band top and 1.50 eV below the conduction-band bottom. No positive state was found to be stable in the gap (though the crossing (+1/0) lies only 0.21 eV inside the valence band).", "Counting from the valence-band top, the study from r²SCAN's energies, in HSE06's gap of 1.51 eV on r²SCAN's structure, has (0/−1) shallow, about 0.03 eV from the valence-band top by a hydrogen-like model.", "At a charge of −1, it has 4 As at 2.44 Å, where Ge had 4 As at 2.43 Å. At a charge of 0, with one unpaired electron and 42% of the atoms' spin on five As, it has 4 As at 2.43 to 2.47 Å, where Ge had 4 As at 2.43 Å.", "At a charge of +1 it can rearrange, but the best such structure that was found misses being stable by 0.21 eV where it comes nearest: it has 4 As at 2.37 to 2.50 Å, where Ge had 4 As at 2.43 Å, and lies 0.4 Å off the site, and 2 As atoms have moved 0.7 to 0.8 Å off their sites.", "The defect's own relaxation in HSE06 gained 0.04 eV at +1, 0.02 eV at 0 and 0.02 eV at −1. At a charge of 0 a carrier has a wide orbital, which in so small a cell gains up to 0.11 eV too much by exchange with itself, so it may be bound that much less."]}, "run_times": {"this_property": ["Our DFT code, r²SCAN single point (8 atoms, 75 k-points): 8 s on 4 vCPUs (AMD EPYC).", "Our DFT code, HSE06 single point with band energies (8 atoms, 75 k-points, bands at 5 k-points): 66 s on 16 vCPUs (AMD EPYC).", "Our DFT code, r²SCAN single point with band energies (8 atoms, 5×5×5 k-mesh, bands at 4 k-points): 11 s on 4 vCPUs (AMD EPYC).", "Our DFT code, r²SCAN DFPT Γ-point phonons, permittivity and Born charges with their ground state (8 atoms, 147 k-points, 8×8×8 k-mesh for the density and further k-points of its own for the field's response): 7.6 min on 4 vCPUs (Intel Xeon Platinum 8259CL).", "pydefect, finite-size charge corrections, 10 runs: 2 to 3 s each on 4 vCPUs, summing to 24 s.", "Its runs, timed or not, include those on the perfect crystal, and the semilocal search for the defect's structures."]}}